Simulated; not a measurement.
{"property": "capture of carriers at a defect's level", "host": "crystalline InGaZnO₄, with Ga and Zn ordered in rows", "formula": "InGaZnO4", "space_group": "P2/m", "defect": "F on a site of O next to an interstitial F", "symbol": "F_O–F_i", "level": "(+2/+1)", "lies_on": "site 1 of O's 4 kinds (2 Ga and 2 Zn at a mean 1.99 Å in the crystal)", "series": ["Capture at the levels of F_O–F_i in crystalline InGaZnO₄, with Ga and Zn ordered in rows", "Capture at the (+2/+1) level of F_O in crystalline InGaZnO₄, with Ga and Zn ordered in rows, alone and with a neighbouring defect", "Capture at the (+2/+1) level of F_i in crystalline InGaZnO₄, with Ga and Zn ordered in rows, alone and with a neighbouring defect"], "method": "Every value is calculated by DFT, and not measured, in our plane-wave PAW DFT code. Each is under its method's name: the screened hybrid HSE06; DD-r²SCAN, which is r²SCAN with a share of 1/ε∞ = 0.247 of unscreened exact exchange; the middle-range hybrid HISS; or plain r²SCAN, whose gap is too narrow. The cell has 168 sites, on r²SCAN's lattice, with one mean-value k-point and smooth cutoffs centred on 510 eV (HSE06 and HISS) and 570 eV (DD-r²SCAN and r²SCAN). Each charge's start came from a search of many sites, shapes and spins in r²SCAN and HSE06, on an earlier build. HSE06 relaxed those starts. To find two states that a downhill path joins, one charge's structure is then given the other charge and relaxed. Each method relaxed both states at those spins, and followed each along the line through the minima, with closed shells kept unpolarised. Lower electronic states were searched for at both minima's structures, and not at the other points. The points take a looser SCF tolerance than the default, which moved a test's energy by under 0.2 meV. Where the carrier leaves its orbital on the defect, the difference of the two curves is extended as a straight line. Levels have Kumagai and Oba's correction (Phys. Rev. B 89, 195205), and count from that method's own band edges. The ions beyond the cell are added, as a second vibration that a point charge displaces, to the relaxation energies, Huang–Rhys factors, light, barriers and cross-sections. Cross-sections follow Alkauskas, Yan and Van de Walle (Phys. Rev. B 90, 075202), on each method's anharmonic curves. All take HSE06's electron–phonon coupling with the bands within 26 meV of the edge, uncorrected for the cell's charge, and a point charge's Sommerfeld factor at HSE06's harmonic mean mass. That analysis is by our own code. There is no spin–orbit coupling, dispersion term, vibrational entropy or narrowing of the gap by vibrations.", "lab_check": {"result": "This kind missed most of the marks that were set before it was compared with measurements. Only its levels passed. The figures are HSE06's, mostly for Si, Ge and GaN, and no gate oxide or silicon nitride was checked.", "levels": "Passed in HSE06 and DD-r²SCAN, and missed in the other two. 55 of 57 were found, and missed by 0.13 eV on average (10% of the gap), and by up to 0.67. DD-r²SCAN's missed by 0.13, HISS's by 0.18 and r²SCAN's by 0.28. Differences within a host missed by 0.14 eV, which is 90% of their mean size, though those over 0.2 eV had the right sign in 93% of pairs. The only three in oxides (Ga₂O₃ and ZnO) were all about 0.4 eV too shallow (34 to 71% of their depth). HSE06's gaps of GaN and AlN are 8% too narrow, and the other hybrids' 5 to 16% too wide. Oxides' gaps may be further off.", "relaxation_energies": "Missed. 20 were too large by 0.17 eV on average (53% of the measured mean), as an offset and not a factor, and the other hybrids' were larger still. In GaN about 0.07 eV of that comes from how the measured ones are defined. Changes within a host were good to 28%, and those over 0.1 eV had the right sign in 96% of pairs. Ten phonon energies were 37% too low, largely as they leave out the ions beyond the cell.", "light": "Missed. All 16 energies were too low, by 0.45 eV on average (17%; DD-r²SCAN's missed by 12% and HISS's by 11%) and by up to 1.3 in ZnO, though changes over 0.2 eV within a host all had the right sign. Ten widths in GaN were within 11% on average, but their order was unreliable.", "cross_sections": "Missed badly. 30 of 44 got a value. The 16 that release under three times their relaxation energy were off by a median factor of 10, and by up to 10⁵. The other 14 were off by a median factor of about 6,000, and by up to 10¹⁰ or more, nearly all too low, as were all 7 at attractive centres.", "barriers": "Missed. The cross-sections' own had a value for only 11, which missed by 0.02 eV on average, or as much as their size. Of the 16 classical barriers on the curves, 8 were under 0.1 eV, and the rest were 0.12 to 2.3 eV. So a high barrier or a small cross-section here doesn't show that the real capture is slow."}, "known_error": "A random sample, of 69 levels of 25 defects, was repeated in HSE06 in a cell about twice as large, at one k-point. In gaps over 2 eV the levels moved by 0.3% of the gap on average, the relaxation energies by 1.5% of their mean and the barriers by 5% of theirs. In narrower gaps those were 1.3%, 7% and 27%, the last mostly in a few cases. Cross-sections typically moved under twofold, but at worst by over 10⁵ (in Ge). By the later, fuller set of those repeats, about one in nine distances between the minima, and one in seven Huang–Rhys factors, moved by 10% or more. Searching 26 crossings in all coordinates changed their barriers by about 20% of their mean, and lowered 5 by over 0.1 eV. In a small cell, VASP's HSE06 repeated 172 sums of the two relaxation energies to 0.3% of their mean in the wider gaps, and to 0.5% in the narrower. In one more it ended in another electronic state, and was 55% higher. A barrier that rests on an extended curve is rough. Searching 61 defects again, with three times the random moves, found a lower state at 7 of their 183 stable charges (4%).", "definitions": "Q is the mass-weighted distance along the straight line from the higher charge's minimum (x = 0) to the lower's (x = 1). A charge's relaxation energy is its energy at the other's structure above its own minimum. Its phonon energy is from the cell's curvature along Q about that minimum, and its Huang–Rhys factor counts the phonons in its relaxation. A barrier on the curves is the least classical energy at which the two states meet, with the carrier at its band's edge. Tunnelling or a crossing off the line can make a real activation energy far lower, and a repulsive centre's field adds to it. Marcus's is (released − λ)²/4λ, for the mean relaxation energy λ, where the two are within twofold. A capture is inverted if it releases more than the final charge's relaxation energy. Light's energies are vertical ones, between the level and that band's edge. They're given where they lie in the gap and both charges keep the carrier on the defect, and don't show that it glows. A width is at half height, for a Gaussian. It takes one vibration along the line for all those in the cell, and so is narrower than they would give wherever soft and stiff ones both take part. A cross-section is for direct capture by many phonons alone, into one final structure, and is the coefficient over √(3kT/m), with the density-of-states mass. It leaves out capture through excited or hydrogen-like states, other vibrations, Auger capture and light, so a real one can be far larger. The carrier is taken to be in its band, though many oxides trap holes by themselves. A host's atom between the sites, with an empty site beside it, has sometimes just swung aside by about 1 Å, with its bonds whole. A small v is a vacancy.", "notes_with_values_in_HSE06_unless_they_name_another_method": ["Some of these results are doubtful; see the notes after them."], "band_gap_eV": {"HSE06": 3.02, "DD-r²SCAN": 4.08, "HISS": 4.04, "r²SCAN": 1.79}, "level_above_valence_band_eV": {"HSE06": 0.14, "DD-r²SCAN": 0.77, "HISS": 0.64}, "distance_between_the_minima_u½Å": {"HSE06": 3.3, "DD-r²SCAN": 3.31, "HISS": 3.25}, "longest_move_of_an_atom_Å": {"HSE06": 0.21, "DD-r²SCAN": 0.19, "HISS": 0.19}, "part_of_each_relaxation_energy_from_ions_beyond_the_cell_eV": 0.26, "states": [{"charge": 2, "net_spin_μB": 2, "structure_in_HSE06": "One F lies between the sites, with 1 Ga at 1.89 Å, 2 Zn at 2.00 to 2.04 Å, 1 F at 2.29 Å and 2 O at 2.35 to 2.38 Å. One F lies 0.38 Å from a 4-fold site of O, with 1 Ga at 1.83 Å, 2 Zn at 2.25 to 2.27 Å and 1 F at 2.29 Å. Those two atoms are 2.29 Å apart.", "relaxation_is_a_rough_one_from_an_extended_curve_in": "HSE06, DD-r²SCAN and HISS", "relaxation_energy_eV": {"HSE06": 1.09, "DD-r²SCAN": 1.23, "HISS": 1.33}, "phonon_energy_meV": {"HSE06": 27, "DD-r²SCAN": 29, "HISS": 30}, "Huang_Rhys_factor": {"HSE06": 35.0, "DD-r²SCAN": 37.0, "HISS": 40.0}}, {"charge": 1, "net_spin_μB": 1, "structure_in_HSE06": "One F lies between the sites, with 1 Ga at 1.90 Å, 2 Zn at 1.96 to 2.09 Å, 1 F at 2.28 Å and 2 O at 2.33 to 2.34 Å. One F lies 0.36 Å from a 4-fold site of O, with 1 Ga at 1.83 Å, 2 Zn at 2.25 to 2.29 Å and 1 F at 2.28 Å. Those two atoms are 2.28 Å apart. Of the host's other atoms, these have drawn apart: Ga–O from 1.89 to 2.53 Å.", "relaxation_energy_eV": {"HSE06": 1.22, "DD-r²SCAN": 1.33, "HISS": 1.41}, "phonon_energy_meV": {"HSE06": 28, "DD-r²SCAN": 29, "HISS": 31}, "Huang_Rhys_factor": {"HSE06": 38.0, "DD-r²SCAN": 40.0, "HISS": 41.0}}], "electron_capture": {"reaction": "F_O–F_i(+2) + e⁻ → F_O–F_i(+1)", "centre": "attractive", "energy_released_eV": {"HSE06": 2.88, "DD-r²SCAN": 3.31, "HISS": 3.41}, "barrier_rests_on_an_extended_curve_in": "HSE06, DD-r²SCAN and HISS", "Marcus's_barrier_eV": {"HSE06": 0.64, "DD-r²SCAN": 0.81, "HISS": 0.76}, "emitted_light_eV": {"HSE06": 1.66, "DD-r²SCAN": 1.98, "HISS": 2.0}, "its_width_at_0_K_eV": {"HSE06": 0.49, "DD-r²SCAN": 0.51, "HISS": 0.53}, "doubts_on_the_cross_section": "An attractive centre often captures much faster through its hydrogen-like states.", "direct_multiphonon_cross_section_at_300_K_cm²": {"HSE06": 4.9e-22, "DD-r²SCAN": 2.7e-24, "HISS": 6.9e-24}, "its_range_among_the_hybrids_in_decades": 2.3, "in_HSE06": {"coupling_eV_per_u½Å": 0.0084, "coupling_taken_at": "F_O–F_i(+2)", "Sommerfeld_factor_at_300_K": 14.0, "coefficient_at_300_K_cm³_per_s": 1.1e-14, "cross_section_cm²": {"150 K": 1.4e-23, "450 K": 9.1e-21}, "its_activation_energy_near_300_K_eV": 0.18}}, "hole_capture": {"reaction": "F_O–F_i(+1) + h⁺ → F_O–F_i(+2)", "centre": "repulsive", "energy_released_eV": {"HSE06": 0.14, "DD-r²SCAN": 0.77, "HISS": 0.64}, "barrier_rests_on_an_extended_curve_in": "HSE06 and DD-r²SCAN", "barrier_on_the_curves_eV": {"DD-r²SCAN": 0.05}, "Marcus's_barrier_eV": {"HSE06": 0.22, "DD-r²SCAN": 0.05, "HISS": 0.1}, "absorbed_light_that_frees_the_carrier_eV": {"HSE06": 1.36, "DD-r²SCAN": 2.1, "HISS": 2.04}, "direct_multiphonon_cross_section_at_300_K_cm²": {"HSE06": 7.9e-22, "DD-r²SCAN": 8e-19, "HISS": 1.1e-19}, "its_range_among_the_hybrids_in_decades": 3.0, "in_HSE06": {"coupling_eV_per_u½Å": 0.016, "coupling_taken_at": "F_O–F_i(+2)", "Sommerfeld_factor_at_300_K": 0.00055, "coefficient_at_300_K_cm³_per_s": 6.5e-15, "cross_section_cm²": {"150 K": "under 1e-24", "450 K": 2.1e-20}, "its_activation_energy_near_300_K_eV": 0.24}}, "agreement_between_methods": {"the_level_lies": {"in the gap's lower half": "HSE06, DD-r²SCAN and HISS"}, "the_lower_barrier_on_the_curves_is": {"the hole's": "HSE06, DD-r²SCAN and HISS"}, "the_electron's_capture_is": {"inverted": "HSE06, DD-r²SCAN and HISS"}, "the_hole's_capture_is": {"not inverted": "HSE06, DD-r²SCAN and HISS"}, "range_of_λ_among_the_hybrids_as_percent_of_its_mean": 17}, "atoms_in_HSE06": {"orbital_that_takes_the_carrier": "By Löwdin's projections at x = 0.5 and one k-point, which can make like atoms differ, it has 58% on O8 (mostly p), 16% on O2 (mostly p) and 6% on O9 (mostly p), and 11% on the half of the atoms that is furthest from the defect.", "bonds_and_near_distances_that_change_most_Å_from_+2_to_+1": ["Ga4–O8 2.673 → 2.318", "O8–Zn4 2.052 → 1.947", "Ga5–O8 1.937 → 1.844", "Ga4–O7 1.833 → 1.926", "Zn2–O2 2.105 → 2.013", "Ga2–O2 1.989 → 1.901"], "columns": "atom | place at x = 0, in Å from the defect's middle | move to x = 1, in Å | moments at x = 0 and 1, in μB | Bader charges likewise", "nearest_atoms": ["F1 | 1.00 0.56 -0.03 | 0.04 -0.08 0.03 | 0.02 0.02 | -0.78 -0.78", "F2 | -1.00 -0.56 0.03 | 0.00 0.01 -0.03 | 0.00 0.00 | -0.81 -0.81", "Ga1 | -2.59 -1.47 0.08 | 0.00 0.00 0.00 | 0.00 0.00 | 2.03 2.03", "Ga2 | 2.50 1.70 0.00 | -0.01 -0.01 0.03 | 0.00 0.00 | 2.04 2.04", "Zn1 | 1.07 -1.44 0.09 | 0.01 -0.04 0.01 | 0.01 0.01 | 1.42 1.42", "Zn2 | -0.69 1.69 0.10 | 0.01 -0.03 0.01 | 0.00 0.00 | 1.42 1.42", "O1 | 2.96 -0.68 -0.43 | 0.01 -0.06 -0.04 | 0.47 0.47 | -1.04 -1.04", "O2 | 0.97 2.92 -0.36 | -0.01 -0.11 0.18 | 0.13 0.00 | -1.27 -1.34", "O3 | -2.35 -1.32 -2.03 | 0.00 0.00 -0.01 | 0.00 0.00 | -1.33 -1.33", "O4 | -2.48 -1.41 2.00 | 0.02 0.01 -0.01 | 0.00 0.00 | -1.32 -1.33", "Ga3 | -0.81 -0.45 -2.57 | 0.01 0.02 0.01 | 0.00 0.00 | 1.97 1.97", "O5 | 2.57 1.55 1.92 | 0.02 -0.03 0.03 | 0.01 0.00 | -1.32 -1.33", "O6 | 2.60 1.54 -2.03 | -0.02 0.01 0.01 | 0.00 0.00 | -1.33 -1.33", "Zn3 | 0.87 2.37 -2.50 | 0.01 0.17 0.07 | 0.00 0.00 | 1.37 1.36", "Ga4 | 0.93 4.61 0.29 | 0.01 -0.03 -0.17 | 0.00 0.00 | 1.96 1.98", "O7 | 0.93 4.43 2.12 | 0.00 0.02 -0.07 | 0.00 0.00 | -1.33 -1.33", "O8 | 0.98 4.42 -2.37 | -0.02 0.08 0.18 | 0.72 0.00 | -0.86 -1.34", "Ga5 | 2.65 5.40 -2.39 | -0.08 -0.03 -0.01 | 0.01 0.00 | 2.00 2.00", "Zn4 | -0.83 5.38 -2.44 | 0.06 -0.02 -0.02 | 0.01 0.00 | 1.37 1.36", "O9 | -0.76 5.29 -4.41 | -0.03 0.02 -0.03 | 0.03 0.00 | -1.29 -1.30"]}, "curves_in_HSE06": {"columns": "x | Q in u½Å | the cell's energy in eV above its own minimum, of F_O–F_i(+2) | of F_O–F_i(+1). Brackets mark a point that the curve leaves out, as one charge's electrons are changing their state there or before it, and a dash one that wasn't obtained.", "points": ["-1.60 | -5.27 | 2.599 | –", "-1.18 | -3.90 | 1.404 | –", "-0.79 | -2.59 | 0.609 | –", "-0.40 | -1.33 | 0.156 | (1.393)", "0.00 | 0.00 | 0.000 | 0.962", "0.25 | 0.82 | 0.055 | 0.548", "0.50 | 1.65 | 0.207 | 0.247", "0.75 | 2.47 | (0.406) | 0.063", "1.00 | 3.30 | (0.510) | 0.000", "1.38 | 4.54 | (0.666) | 0.149", "1.75 | 5.76 | (1.114) | 0.618", "2.11 | 6.95 | – | 1.427", "2.46 | 8.11 | – | 2.642"]}, "host_crystal": {"primitive_cell_Å": ["6.6346 0.0248 0.0275", "-1.6479 2.8543 0.0000", "1.6985 0.9806 8.6074"], "supercell_matrix": [[-2, -3, 1], [0, 3, -1], [-1, -3, -1]], "nearest_image_Å": 13.2, "means_over_directions_in_r²SCAN": {"optical_permittivity": 4.05, "static_permittivity": 11.9, "mean_longitudinal_optical_phonon_meV": 70}, "masses_of_one_band_and_valley_in_HSE06": {"electron": {"density_of_states": 0.25, "harmonic_mean": 0.25}, "hole": {"density_of_states": 2.1, "harmonic_mean": 1.7}}}, "notes_on_the_results": {"notes_with_values_in_HSE06_unless_they_name_another_method": ["This F_O–F_i(+1) lies 0.03 eV above the lowest that was found at that charge. The level between the two charges' lowest states is at 0.11 eV from the valence band's edge.", "In r²SCAN a carrier spread over the cell on relaxing, so there are no values."]}, "run_times": ["HSE06 relaxation and search for lower electronic states in our DFT code, 3 runs (169 atoms): 30 to 46 s each on one H100.", "HSE06 in our DFT code: both charges' relaxations, the points of both curves, and the searches for lower electronic states (169 atoms): 275 s on one H100.", "HSE06 relaxation of the perfect supercell, and band edges in the primitive cell, in our DFT code (168 atoms): 20 s on one H200.", "HSE06 electron–phonon couplings with the band edges in our DFT code (169 atoms): 119 s on one H100.", "DD-r²SCAN in our DFT code: both charges' relaxations, the points of both curves, and the searches for lower electronic states (169 atoms): 401 s on one H100.", "DD-r²SCAN relaxation of the perfect supercell, and band edges in the primitive cell, in our DFT code (168 atoms): 20 s on one H200.", "HISS in our DFT code: both charges' relaxations, the points of both curves, and the searches for lower electronic states (169 atoms): 393 s on one H100.", "HISS relaxation of the perfect supercell, and band edges in the primitive cell, in our DFT code (168 atoms): 41 s on one H200.", "r²SCAN in our DFT code: both charges' relaxations, the points of both curves, and the searches for lower electronic states (169 atoms): 1,969 s on 32 vCPUs (AMD EPYC 9755).", "r²SCAN relaxation of the perfect supercell, and band edges in the primitive cell, in our DFT code (168 atoms): 36 s on 32 vCPUs (AMD EPYC)."]}